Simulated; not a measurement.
{"formula": "Ni2IrZn", "space_group": "Pmm2", "property": "relaxed structure and formation energy", "method": {"name": "r²SCAN", "program": "our DFT code", "known_error": "On magnetic metals in our tests, it missed measured formation enthalpies by 0.08 eV per atom and volumes by 2% on average. Its competing phases and elements may have used any of our builds. Put on one zero, their energies agreed within 0.13 meV per atom in nine of ten, but about one magnetic run in fifty ended in another state."}, "notes": ["A learned potential took the relaxation's first steps, and DFT finished it. No distortion of lower symmetry was looked for, except any that an order of spins or orbitals brings, so the crystal may be unstable against one.", "The values with spin–orbit coupling rest on a further run, with no atom moved and the spins started along c. All the others leave it out. In our tests on six compounds, our DFT code and VASP differed by 0.01 eV per atom on average in the coupling's effect on the formation energy.", "The hull is built from a list of measured and predicted phases of these elements, in the same method. Most of those were relaxed by a learned potential and then loosely by DFT, which in a few left the potential's cell as it was.", "In our tests the cohesive energies of 22 transition metals missed by 0.4 eV per atom on average, and a compound carries its elements' errors in proportion.", "The states at the Fermi level are averaged over about 0.1 eV.", "A label such as Ni1 counts that element's sites, in the structure's order.", "The formation energy is relative to ferromagnetic fcc Ni, fcc Ir and hcp Zn."], "caution": "Some of these results are doubtful; see the notes after them.", "values": {"formation_energy_eV_per_atom": -0.104, "energy_above_hull_meV_per_atom": 34, "cohesive_energy_eV_per_atom": 4.58, "band_gap_eV": 0.0, "states_at_fermi_level_per_eV_per_atom": 0.98, "unenhanced_sommerfeld_coefficient_mJ_per_K2_per_mol_of_atoms": 2.32, "density_g_per_cm3": 12.89, "volume_Å3_per_atom": 12.08, "magnetic_order": "ferromagnetic", "kind_of_order_is_decided_in_this_method": false, "net_moment_μB_per_formula_unit": 0.21, "formation_energy_with_spin_orbit_eV_per_atom": -0.118, "band_gap_with_spin_orbit_eV": 0.0, "dimensions_of_bonding": 3, "is_polar": true, "nearest_neighbours_Å": {"Ni–Ir": 2.52, "Ni–Zn": 2.53}, "neighbours": {"Ni1": "4 Ir (2 at 2.52 and 2 at 2.60 Å), 4 Zn at 2.54 Å and 4 Ni at 2.62 Å [anticuboctahedron]", "Ni2": "4 Zn (2 at 2.53 and 2 at 2.58 Å), 4 Ir at 2.54 Å and 4 Ni at 2.62 Å [anticuboctahedron]", "Ir": "8 Ni (2 at 2.52, 4 at 2.54 and 2 at 2.60 Å), 2 Ir at 2.62 Å and 2 Zn at 2.67 Å [anticuboctahedron]", "Zn": "8 Ni (2 at 2.53, 4 at 2.54 and 2 at 2.58 Å), 2 Zn at 2.62 Å and 2 Ir at 2.67 Å [anticuboctahedron]"}, "lowest_mixture_of_other_formulas": [{"formula": "NiIr", "space_group": "I4_1/amd", "share_of_atoms": 0.5, "formation_energy_eV_per_atom": -0.021, "structure_is_from": "Alexandria"}, {"formula": "NiZn", "space_group": "P4/mmm", "share_of_atoms": 0.5, "formation_energy_eV_per_atom": -0.254, "structure_is_from": "the Materials Project"}], "energy_above_that_mixture_meV_per_atom": 34}, "structure": {"cell": {"a": 2.618, "b": 4.199, "c": 4.395}, "sites": [["Ni", "1a", 0, 0, 0], ["Ni", "1b", 0, 0.5, 0.358], ["Ir", "1c", 0.5, 0, 0.49], ["Zn", "1d", 0.5, 0.5, 0.865]], "relaxed_in": "r²SCAN", "before_relaxation": {"source": "a calculated one from the Alexandria database", "space_group": "Pmm2", "cell": {"a": 2.653, "b": 4.236, "c": 4.456}, "sites": [["Ni", "1a", 0, 0, 0], ["Ni", "1b", 0, 0.5, 0.3532], ["Ir", "1c", 0.5, 0, 0.4897], ["Zn", "1d", 0.5, 0.5, 0.8597]]}}, "notes_on_the_results": {"notes": ["Another structure of this formula, one from Alexandria in space group Cmmm, lies 23 meV per atom below the crystal. That structure has a formation energy of −0.127 eV per atom and 12.0 Å³ per atom, and is listed with 4 atoms in its primitive cell. On its own mesh of k-points, that structure's gap is zero in r²SCAN.", "The magnetic order is undecided, since the lowest states are too close to rank with confidence. DFT often gives a metal weak moments that the real one lacks, so this one's may not be real.", "Its states at the Fermi level have no value with spin–orbit coupling, since the ground state and the further runs with it and without it don't all have the same net moment, which may or may not be the coupling's doing.", "The moments vanish in a run with spin–orbit coupling, so the magnetic order that is given may exist only without it."]}, "run_times": {"relaxation_and_ground_state": ["The learned potential PET-OMat, first guess at the structure, which DFT may not use (4 atoms): 9 s on 4 vCPUs (AMD EPYC).", "Our DFT code, r²SCAN single point, 17 runs: from 10 s (4 atoms, 648 k-points, light settings) to 1.9 min (8 atoms, 324 k-points, spin-polarised, light settings) on 4 vCPUs (Intel Xeon), summing to 14 min.", "Our DFT code, r²SCAN relaxation, 4 runs (4 atoms): from 16 s (720 k-points, spin-polarised, 6 steps) to 2.4 min (4,356 k-points, spin-polarised, 5 steps) on 16 vCPUs (Intel Xeon), summing to 4.7 min.", "Our DFT code, r²SCAN single point with band energies (4 atoms, 4,356 k-points, bands at 678 k-points, spin-polarised): 48 s on 16 vCPUs (Intel Xeon).", "Our DFT code, r²SCAN single point with density of states (4 atoms, 2,744 k-points, spin-polarised): 22 s on 16 vCPUs (AMD EPYC).", "Our DFT code, r²SCAN+SOC single point with density of states, 2 runs (4 atoms, 2,744 k-points): 1.9 to 2.5 min each on 16 vCPUs (Intel Xeon).", "Our DFT code, r²SCAN+SOC single point with density of states (4 atoms, 2,744 k-points): 18 min on 16 vCPUs (Intel Xeon).", "Together these used 8.4 vCPU-hours."]}}